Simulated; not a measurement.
{"formula": "CsZnPuCl6", "space_group": "P312", "property": "orbital make-up of the electronic states", "method": {"name": "r²SCAN+U (U = 1 eV on Pu), with Löwdin's projections of the states", "program": "dft", "known_error": "We haven't tested it with a U on an f shell, and without a U another choice of orbitals often changes a share by 10 to 60% of itself, and typically moves a centre by 0.1 eV, or by 0.3 for an early metal's d and 0.7 for a metal's p."}, "notes": ["The DFT code projects the states on free atoms' orbitals, made orthogonal by Löwdin's method, and our own script averages over energy, so counts and shares are approximate.", "A shell's centre is the mean energy of the middle 80% of its filled states, over all its element's atoms, and its marks are the means around their 10% and 90% points. Its count includes its share of the bonds, so a formally empty shell has one too.", "In our tests against measurement (in arXiv:1505.05245 and arXiv:2007.11150), r²SCAN put the d states of Zn and Cd 1.6 to 3.2 eV too high.", "Energies are from the valence-band top, and states are counted down to −12 eV, or −17 for Cs 5p, Zn 3d, Pu 6d and Cl 3p. A shell may have gaps between its marks, so its centre is a mean and needn't be a level. Weight in a distant band can pull a mark far out, and the centre too.", "The U lowers the filled states of the shell that it acts on and raises the empty ones, so these figures depend on its size.", "In reality the 5f states of Pu are much changed by spin–orbit coupling and by correlation, which are left out, so their figures are only a rough guide.", "The shares of the highest filled and the lowest empty state are means over any states that are degenerate with them. Those within 0.3 eV can differ, since a flatter band nearby can outweigh that state.", "The rest of the states lies in shells that aren't named, such as most elements' outer s, or in no orbital, as between the atoms. Most metals' empty p shells aren't projected on, so their neighbours' counts and shares take in part of that weight.", "The empty d shell of Cs isn't projected on, so the other atoms' shares take in part of that weight.", "The d shell of Pu is wide enough to take in part of the neighbours' states, so its weight in the filled states can be too high.", "These states are calculated without spin–orbit coupling, which would split Cs 5p.", "The remaining notes are on the crystal's structure and ground state.", "With spin–orbit coupling a gap in r²SCAN+U is usually too narrow, so it needn't be nearer the real one than the gap without.", "r²SCAN+U can choose the wrong magnetic order, or give one to a crystal that really has none."], "caution": "The crystal's structure or ground state is in some doubt; see the notes after the results.", "structure": {"cell": {"a": 6.819, "c": 7.749}, "sites": [["Cs", "1a", 0, 0, 0], ["Zn", "1d", "1/3", "2/3", 0.5], ["Pu", "1f", "2/3", "1/3", 0.5], ["Cl", "6l", 0.0285, 0.3835, 0.3118]], "relaxed_in": "r²SCAN+U (U = 1 eV on Pu)", "starting_structure": "a calculated one from the Alexandria database"}, "values": {"filled_shells": {"Cs 5p": {"electrons_per_atom": 6.0, "centre_eV": -7.51, "lower_mark_eV": -7.6, "upper_mark_eV": -7.4}, "Zn 3d": {"electrons_per_atom": 10.0, "centre_eV": -6.22, "lower_mark_eV": -6.4, "upper_mark_eV": -5.5}, "Pu 6d": {"electrons_per_atom": 1.7, "centre_eV": null, "lower_mark_eV": null, "upper_mark_eV": -2.3}, "Pu 5f": {"electrons_per_atom": 5.2, "centre_eV": -0.57, "lower_mark_eV": -2.2, "upper_mark_eV": 0.0}, "Cl 3p": {"electrons_per_atom": 5.5, "centre_eV": -2.72, "lower_mark_eV": -4.2, "upper_mark_eV": -1.9}}, "shares_within_0.3_eV_of_the_valence_band_top_percent": {"Pu 5f": 92, "Cl 3p": 7, "the rest": 1}, "shares_within_0.3_eV_of_the_conduction_band_bottom_percent": {"Pu 5f": 92, "Cl 3p": 6, "the rest": 2}, "shares_of_the_highest_filled_state_percent": {"Pu 5f": 97, "Cl 3p": 2, "the rest": 1}, "shares_of_the_lowest_empty_state_percent": {"Pu 5f": 94, "Cl 3p": 4, "Pu 6d": 1, "the rest": 2}, "other_spins_edge_below_the_valence_band_top_eV": 1.77, "other_spins_edge_above_the_conduction_band_bottom_eV": 1.36, "top_and_bottom_have_opposite_spins": false}, "ground_state": {"method": "r²SCAN+U", "program": "dft", "energy_above_hull_meV_per_atom": 55, "magnetic_order": "ferromagnetic", "kind_of_order_is_decided_in_this_method": false}, "notes_on_the_results": {"notes": ["Part of Pu 6d lies far down, among the s bands, which pull its lower mark down to −15.1 eV, and can pull its centre too, which comes out at −6.12 eV, so neither is given as a value.", "The highest energy at which Cs 5p holds most of the states is −7.42 eV, and the next band begins 1.05 eV above that.", "The remaining notes are on the crystal's structure and ground state.", "The ground state's moments on plutonium are the spins alone, without the orbital moments that spin–orbit coupling brings. The real moments on plutonium, and their order, may be quite different, or they may vanish.", "The magnetic order is undecided, since the lowest states are too close to rank with confidence.", "An order of the f orbitals strains the crystal by up to 0.2% and shifts atoms by up to 0.02 Å, which is averaged out in the structure that is given.", "The electrons with a U may settle in several states, and this is the lowest that a search found in this cell."]}, "run_times": {"this_property": ["r²SCAN+U single point with density of states (9 atoms, 100 k-points, 700-point k-mesh for the density of states, spin-polarised): 2.4 min on 16 vCPUs (Intel Xeon)."]}}